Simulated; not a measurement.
{"fragment": "CH2C(CH2)NH2", "formula": "C3H6N", "face": "Cu(111)", "about": "Part of a network of reactions for the thermal atomic layer deposition of Cu on itself. The slab was cut from the crystal at rev-vdW-DF2's lattice (a = 3.608 Å), and is 6.2 Å thick, with its lowest 50% of atoms held. In rev-vdW-DF2's tests of this slab with Cl, CO and an adatom, a finer k-mesh than the energies' moved an energy of adsorption by up to 0.02 eV (1.4%), a wider cell (where the site was the same) by 0.03 eV (2.2%), and more held layers by 0.04 eV (3.0%), where the percentages are of those energies' mean size.", "method": "Plane-wave PAW DFT. rev-vdW-DF2 made the structures and vibrations, from starts that learned potentials proposed, and r²SCAN+rVV10, optB88-vdW and RPBE are single points on those structures. optB88-vdW is close kin to rev-vdW-DF2, so their agreement shows little, and RPBE has no dispersion, so it binds large fragments too weakly. A star marks what is adsorbed. Each fragment is alone in its cell on a clean face, where a film that grows is crowded and rough. Energies are electronic, with no zero-point energy unless they say so. The slab is Cu64, with its lowest 32 atoms held, in a cell of 0.90 nm² by 22.5 Å, with a dipole correction. Its k-mesh is 2×2 shifted for structures and 4×4 shifted for energies, which are extrapolated from a Gaussian smearing of 0.2 eV. Each energy had a search for lower electronic states. rev-vdW-DF2's also tested for a magnet, and the other methods have spin only where it found one. Free molecules and solids were relaxed in rev-vdW-DF2 too, in cells and meshes of their own, and each method has one cutoff for them and the slab. Atoms count as bonded within 1.22 times the sum of their covalent radii plus 0.1 Å, and hollows of different stacking aren't told apart. Wavenumbers are with the slab held still, so by the reduced mass the stretch of a bond to one of its atoms is too low, by up to about half where that atom is much the lighter.", "search": "The learned potential PET-MAD relaxed 112 starts, which were made by docking it at random sites. It then tried 64 changes to the lowest. Another learned potential relaxed 144 more starts. DFT relaxed 4 of the proposed structures.", "known_errors": ["Against 9 binding energies of H, O and small molecules on Ru, Rh and Ir, derived from measurements, the mean absolute error was 0.33 eV (29% of the mean size) in rev-vdW-DF2, 0.49 (43%) in r²SCAN+rVV10, 0.33 (29%) in optB88-vdW and 0.29 (25%) in RPBE. In rev-vdW-DF2, all of them were too strong. RPBE's error is mostly that of NH₃ and two alkanes, which it binds too weakly or not at all. In rev-vdW-DF2, 7 differences between them of over 0.2 eV (0.61 on average) were 25% off, and 100% had the right sign. So rev-vdW-DF2 missed our pass mark (0.2 eV and 25%, with differences under 50% off and 85% right in sign). Trends between faces are barely tested. No measured case had a halogen, a precursor or a large ligand, or was on Mo or a compound.", "A random 75 early fragments were searched again, about three times as hard and from another seed. In rev-vdW-DF2 that found a state over 0.1 eV lower (3% of a mean formation energy) in 6 of them, by at most 0.8 eV. The larger ones among them had had about 50 to 65 starts on PET-MAD, where later ones have 112."], "first_starts_that_became_something_else_on_PET-MAD": {"cyclo[C(NH2)CH2CH2]*": 3}, "formation_energy_eV": {"reaction": "3 CH4(g) + NH3(g) → CH2C(CH2)NH2* + 4.5 H2(g)", "rev-vdW-DF2": 2.97, "r²SCAN+rVV10": 3.04, "optB88-vdW": 2.93, "RPBE": 4.56, "range": "1.63 eV, 48% of their mean size (0.11 eV without RPBE)", "signs": "agree"}, "in_rev-vdW-DF2": {"bonded": "C to 1 Cu (×2); N to 1 Cu", "bonds_to_the_slab_Å": {"C1–Cu(s)": [2.11], "C5–Cu(s)": [2.11], "N8–Cu(s)": [2.17]}, "own_bonds_Å": {"C1–C4": 1.42, "C4–C5": 1.42, "C4–N8": 1.42}, "bader_charge_e": -0.18, "bader_charges_e": {"C1": -0.16, "C4": 0.3, "C5": -0.16, "N8": -1.06}, "work_function_eV": {"clean": 5.02, "with_it": 3.92}, "d_band_centre_of_the_bonded_atoms_when_clean_eV": -2.44, "largest_move_of_a_slab_atom_Å": 0.15, "wavenumbers_cm-1": "68 93 96 208 272 286 416 443 524 598 650 702 737 751 870 875 979 1007 1078 1306 1361 1438 1466 1584 3018 3022 3098 3100 3388 3483", "poses_and_their_eV_above_it_on_the_structures_mesh": [["C to 1 Cu (×2); N to 1 Cu", 0.0], ["C to 1 Cu (×2)", 0.05]], "structure_Å": "C1 0.00 0.00 2.23; H2 0.93 0.47 2.57; H3 -0.91 0.53 2.52; C4 -0.07 -1.42 2.29; C5 -1.26 -2.18 2.23; H6 -2.18 -1.66 2.52; H7 -1.20 -3.22 2.57; N8 1.16 -2.12 2.22; H9 1.12 -3.08 2.58; H10 1.97 -1.61 2.58; Cu(s) 0.08 0.07 0.12; Cu(s) -1.28 -2.28 0.12; Cu(s) 1.42 -2.27 0.06"}, "run_times": ["a search for a fragment's poses with the learned potential PET-MAD (74 atoms): 365 s on 16 vCPUs (AMD EPYC).", "relaxations with a learned potential, and not DFT (74 atoms): 23 s on one shared H100.", "rev-vdW-DF2 relaxation of a slab, 5 runs (64 to 74 atoms): 33 to 489 s each on 16 vCPUs (AMD EPYC, Intel Xeon).", "rev-vdW-DF2 single point on a slab, with a search for lower electronic states, 4 runs (64 to 74 atoms): 61 to 744 s each on 16 vCPUs (AMD EPYC, Intel Xeon).", "r²SCAN+rVV10 single point on a slab, with a search for lower electronic states, 2 runs (64 to 74 atoms): 156 to 362 s each on 16 vCPUs (AMD EPYC, Intel Xeon).", "optB88-vdW single point on a slab, with a search for lower electronic states, 2 runs (64 to 74 atoms): 51 to 88 s each on 16 vCPUs (AMD EPYC, Intel Xeon).", "RPBE single point on a slab, with a search for lower electronic states, 2 runs (64 to 74 atoms): 42 to 201 s each on 16 vCPUs (AMD EPYC, Intel Xeon).", "rev-vdW-DF2 force constants of an adsorbate by finite differences in the DFT code, 2 runs (74 atoms): 344 to 889 s each on 16 vCPUs (AMD EPYC, Intel Xeon)."]}